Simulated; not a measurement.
{"material": "P6₃/mmc Cd(0001) on Fd-3m Ti₂C(111)", "family": "joints between two conductors", "design": {"substrate": "Ti2C", "film": "Cd", "fit": 1}, "method": "One abrupt interface between two stoichiometric slabs in vacuum, at 0 K, with the film strained to the substrate. Indices are on the axes of each space group's standard setting. Each crystal was relaxed beforehand in r²SCAN+rVV10 in VASP. The learned potential PET-MAD ranked its faces and endings, and with D3 chose the arrangement, and but for magnetic metals and some other magnets set the film's thinning and inner displacements and each slab's far face, which DFT holds as they are. r²SCAN+rVV10 in our DFT code (PAW, 480 eV, dipole correction) relaxed up to 6 Å on each side of the interface, and the same atoms of each slab alone, for up to three pairs of endings. The values are those of the pair with the highest work of separation less the cost of its two cuts, which is the potential's less what the bare slabs gain in DFT.", "check_against_measurements": {"summary": "The works were compared with published values for 30 pairs. The 6 pairs of solid elements, whose values rest on estimated surface energies, were 0.27 J/m² off (root mean square), but the 24 of a metal on a carbide, nitride or boride, mostly measured as liquid drops and then raised by 28% (the median by which the solid metals' calculated surface energies exceed their liquids' measured surface tensions), were 1.3 J/m² too high on average, and their differences hardly beat predicting none (1.15 against 1.26 J/m²). The work functions of 41 faces, nearly all of elements, were 0.31 eV off, and 0.11 eV too low on average. Works between other compounds, and the distance, are unchecked. About a fifth of the library was added after this comparison: most of its magnets, ordered alloys and semimetals, every crystal of over 24 atoms, and those with Pr, Nd or a noble gas.", "properties": {"work of separation": {"bar": "missed, with an error in a change of 1.18 J/m², against a bar of 0.45 and 1.44 for predicting no change", "least_change_taken_as_resolved": "1.45 J/m²"}, "contact potential": {"bar": "missed, with an error in a change of 0.41 eV, against a bar of 0.30 and 0.82 for predicting no change", "least_change_taken_as_resolved": "0.45 eV"}}}, "warnings": ["Nothing tests how far the two crystals would react in time, or whether this interface could be grown. Other faces, endings or oxygen contents can give very different values."], "substrate": {"formula": "Ti2C", "space_group": "Fd-3m", "lattice_lengths_A": [8.612, 8.612, 8.612], "face": "(111)", "cells_in_the_ending": 1, "outer_planes_before_relaxing": "Ti₄, C₃ at 1.2 Å, Ti₄ at 2.4 Å", "on_the_relaxed_bare_face": "each element's outermost atom lies at a depth of 0.0 Å for Ti and 1.2 Å for C", "bare_work_function_eV": 4.77}, "film": {"formula": "Cd", "space_group": "P6_3/mmc", "lattice_lengths_A": [2.981, 2.981, 5.549], "face": "(0001)", "cells_in_the_ending": 1, "outer_planes_before_relaxing": "Cd, Cd at 2.8 Å", "note": "The lattice lengths are the unstrained crystal's, and the bare levels the strained film's.", "bare_work_function_eV": 4.01}, "fit": "4 cells of Cd(0001) on 1 of Ti₂C(111), with [2-1-10] along [10-1], in 32.1 Å² and 56 atoms; the film is strained by +2.1% and +2.1% in the plane and −4.8% along its normal", "values": {"work_of_separation_J_per_m2": 3.28, "shortest_distance_across_A": 2.95, "contact_potential_eV": -0.75}, "standard_errors": {}, "definitions": {"work_of_separation_J_per_m2": "The energy to part the interface into two relaxed slabs, with the film still strained.", "shortest_distance_across_A": "The shortest distance between an atom of the substrate and one of the film.", "contact_potential_eV": "The film's work function less the substrate's, on the bare faces that join."}, "search": ["the learned potential PET-MAD, with D3's dispersion, relaxed 32 placings of 2 pairs of endings, and has a work of separation of 3.51 J/m² for this one", "Ti₂C ends, before relaxing and in one cell of its face, in Ti₄, C₃ at 1.2 Å, Ti₄ at 2.4 Å", "Cd ends, before relaxing and in one cell of its face, in Cd, Cd at 2.8 Å"], "other_endings": ["in the same DFT with Ti₂C ending in C, Ti₄ at 1.3 Å, C₃ at 2.5 Å, which ranks 0.72 J/m² behind: contact potential −1.08 eV and work of separation 2.58 J/m², with a bare work function of 5.10 eV for Ti₂C and Cd–C nearest across (its joined cell's furthest atom, of Cd, moved 0.23 Å)"], "bonding": "shortest distance across 2.95 Å (Cd–Ti, the film's atom first); contacts within 1.17 times their covalent radii and 0.7 Å of both atoms' shortest: Cd–Ti 37.4 per nm² at 2.95–3.00 Å", "structure": {"cell_A": [[6.089, 0.0, 0.0], [-3.045, 5.274, 0.0], [0.0, 0.0, 40.32]], "symbols": "C Ti Ti Ti Ti C C C Ti Ti Ti Ti C Ti Ti Ti Ti C C C Ti Ti Ti Ti C Ti Ti Ti Ti C C C Ti Ti Ti Ti Cd Cd Cd Cd Cd Cd Cd Cd Cd Cd Cd Cd Cd Cd Cd Cd Cd Cd Cd Cd", "substrate_atoms": 36, "positions_from_the_learned_potential_A": [[-0.0, 3.52, 7.13], [1.42, 2.7, 8.21], [-1.42, 2.7, 8.21], [-0.0, 5.16, 8.21], [6.08, 0.0, 8.32], [-1.52, 4.39, 9.44], [1.52, 4.4, 9.44], [-0.0, 1.76, 9.44], [-0.0, 3.52, 10.63], [4.63, 0.84, 10.65], [1.46, 0.84, 10.64], [3.04, 3.59, 10.64], [0.0, 0.0, 11.9], [-1.59, 4.44, 13.16], [1.59, 4.44, 13.16], [-0.0, 1.67, 13.16], [3.04, 1.76, 13.22], [4.57, 0.88, 14.37], [1.52, 0.88, 14.37], [3.04, 3.52, 14.37], [-0.0, 0.0, 15.52], [1.59, 2.6, 15.58], [4.49, 2.6, 15.58], [3.04, 0.08, 15.58], [3.05, 1.76, 16.84], [4.5, 0.91, 18.1], [1.59, 0.91, 18.1], [3.05, 3.44, 18.1], [0.0, 3.51, 18.15], [1.52, 2.63, 19.32], [-1.52, 2.63, 19.31], [0.0, 5.26, 19.31], [3.04, 1.75, 20.44], [-1.48, 4.37, 20.46], [1.48, 4.37, 20.46], [-0.0, 1.8, 20.46], [4.58, 0.87, 33.19], [0.01, 1.75, 30.47], [4.58, 0.87, 27.87], [0.01, 1.74, 25.35], [4.58, 0.87, 22.85], [1.53, 0.87, 33.19], [3.05, 1.75, 30.47], [1.53, 0.87, 27.87], [3.05, 1.75, 25.34], [1.52, 0.87, 22.85], [3.05, 3.5, 33.19], [-1.52, 4.38, 30.47], [3.05, 3.5, 27.87], [-1.52, 4.38, 25.35], [3.05, 3.52, 22.85], [0.01, 3.5, 33.19], [1.53, 4.38, 30.47], [0.01, 3.5, 27.87], [1.53, 4.39, 25.35], [0.0, 3.51, 22.88]], "relaxed_positions_A": [[-0.0, 3.52, 7.13], [1.42, 2.7, 8.21], [-1.42, 2.7, 8.21], [-0.0, 5.16, 8.21], [6.08, 0.0, 8.32], [-1.52, 4.39, 9.44], [1.52, 4.4, 9.44], [-0.0, 1.76, 9.44], [-0.0, 3.52, 10.63], [4.63, 0.84, 10.65], [1.46, 0.84, 10.64], [3.04, 3.59, 10.64], [0.0, 0.0, 11.9], [-1.59, 4.44, 13.16], [1.59, 4.44, 13.16], [0.0, 1.67, 13.16], [3.04, 1.76, 13.22], [4.57, 0.88, 14.37], [1.52, 0.88, 14.37], [3.04, 3.52, 14.37], [0.0, 0.0, 15.52], [1.59, 2.6, 15.58], [4.49, 2.6, 15.58], [3.04, 0.08, 15.58], [3.05, 1.76, 16.85], [4.49, 0.92, 18.12], [1.6, 0.92, 18.12], [3.05, 3.43, 18.12], [0.0, 3.51, 18.17], [1.52, 2.63, 19.34], [-1.52, 2.63, 19.33], [0.0, 5.27, 19.33], [3.05, 1.76, 20.46], [-1.47, 4.36, 20.5], [1.47, 4.36, 20.5], [0.0, 1.82, 20.5], [4.59, 0.86, 33.27], [0.02, 1.74, 30.56], [4.59, 0.86, 27.96], [0.0, 1.75, 25.4], [4.58, 0.87, 22.88], [1.55, 0.86, 33.27], [3.07, 1.74, 30.56], [1.55, 0.86, 27.96], [3.05, 1.75, 25.41], [1.53, 0.87, 22.88], [3.07, 3.5, 33.27], [-1.5, 4.38, 30.56], [3.07, 3.5, 27.96], [-1.52, 4.39, 25.4], [3.05, 3.51, 22.88], [0.02, 3.5, 33.27], [1.55, 4.38, 30.56], [0.03, 3.5, 27.96], [1.53, 4.39, 25.4], [0.01, 3.51, 22.92]], "largest_force_eV_per_A": 0.011}, "run_times": ["structure search with the learned potential PET-MAD and D3 (56 atoms): 82 s on 16 vCPUs (AMD EPYC).", "r²SCAN+rVV10 relaxation of a slab in our DFT code, 5 runs (20 to 56 atoms): 47 to 293 s each on 16 vCPUs (AMD EPYC, Intel Xeon).", "r²SCAN+rVV10 single point of a slab in our DFT code, 5 runs (20 to 56 atoms): 37 to 218 s each on 16 vCPUs (AMD EPYC, Intel Xeon)."]}